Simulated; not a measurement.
{"formula": "Cs2TcI2Br4", "space_group": "I4/mmm", "property": "refractive index and optical absorption", "method": {"name": "r²SCAN+rVV10 by independent particles, moved to HSE06's gap, without excitons, local fields, phonons or spin–orbit coupling", "program": "dft", "known_error": "We have no test on magnets, and in our tests on 54 other crystals with direct gaps over 1.2 eV, it missed the refractive index measured below the gap by 3% on average."}, "notes": ["In a magnet one shift for all transitions is crude, and those within an ion's own shell, which colour many such crystals, are missing. If p, d or f levels of I form a band edge, spin–orbit coupling mixes them, which can brighten a weak or forbidden transition, though not one that parity forbids, and can shrink the spread between polarisations.", "Spin–orbit coupling, which is left out, may change the gap and this spectrum.", "The onsets share the error of HSE06's gap. In our one test on a magnet of a 4d or 5d metal HSE06's gap was about 2 eV wider than the measured one, and in 44 magnetic insulators of 3d metals it missed by 0.7 eV on average.", "The remaining notes are on the crystal's structure and ground state.", "Without a U, the gap in r²SCAN+rVV10 of a compound with moments on an open d shell can be several times too narrow.", "With spin–orbit coupling a gap in r²SCAN+rVV10 is usually too narrow, so it needn't be nearer the real one than the gap without.", "r²SCAN+rVV10 can choose the wrong magnetic order, or give one to a crystal that really has none."], "structure": {"cell": {"a": 7.836, "c": 10.555}, "sites": [["Cs", "4d", 0, 0.5, 0.25], ["Tc", "2a", 0, 0, 0], ["I", "4e", 0, 0, 0.2597], ["Br", "8h", 0.2281, 0.2281, 0]], "relaxed_in": "r²SCAN+rVV10", "starting_structure": "a calculated one from the Alexandria database"}, "values": {"refractive_index_at_long_wavelengths": 2.14, "electronic_permittivity": 4.58, "refractive_index_at_589_nm": 2.38, "refractive_index_at_589_nm_by_polarisation": {"across c": 2.29, "along c": 2.55}, "birefringence_at_long_wavelengths": 0.143, "birefringence_at_589_nm": 0.258, "abbe_number": null, "onset_of_direct_absorption_at_1_per_μm_eV": 2.5, "onset_above_band_gap_eV": 0.2, "onset_of_direct_absorption_at_10_per_μm_eV": 2.65, "direct_absorption_at_589_nm_per_μm": 0, "efficiency_of_an_ideal_solar_cell_0.5_μm_thick_by_direct_absorption_percent": 11.6}, "ground_state": {"method": "r²SCAN+rVV10", "program": "dft", "energy_above_hull_meV_per_atom": 7, "magnetic_order": "antiferromagnetic"}, "notes_on_the_results": {"notes": ["Every transition is moved up by 0.77 eV, which makes the least direct gap 2.30 eV, as in HSE06. That is also its band gap.", "The transition across r²SCAN+rVV10's least direct gap is forbidden or nearly so: its Kane energy 2|p|²/m is under 0.01 eV. The first transition at that point whose mean Kane energy is 1 eV or more lies 1.24 eV higher.", "Some polarisation reaches 1 per μm at 2.48 eV, and at 2.61 eV all of them do, a spread of 0.13 eV. By axis, it is first reached at 2.48 eV across c and 2.61 eV along c.", "Up to 9 eV, the mean ε₂, smoothed by 0.1 eV, has 6 peaks, of which the lowest in energy and the most prominent are 4.5 at 2.8 eV, 4.9 at 3.6 eV, 3.3 at 5.5 eV and 2.2 at 6.5 eV.", "The mean index rises by 0.5162 from 656 to 486 nm, for an Abbe number of 2.7, which doesn't count, since the crystal absorbs at or near those wavelengths.", "Sunlight (AM1.5G) offers 9.0 mA/cm² above the band gap of 2.30 eV, of which a film 500 nm thick on a mirror, with no reflection at its front, absorbs 6.3. With only the radiative loss of a perfect absorber with that gap, a film's efficiency would be 11.6%."]}, "run_times": {"this_property": ["HSE06 single point with band energies (18 atoms, 18 k-points, bands at 6 k-points, spin-polarised): 52 s on 32 vCPUs (Intel Xeon).", "r²SCAN+rVV10 single point with independent-particle optics (18 atoms, 64 k-points, 215 bands, k·p interpolation between the k-points, spin-polarised): 48 s on 16 vCPUs (AMD EPYC).", "r²SCAN+rVV10 single point with independent-particle optics (18 atoms, 64 k-points, 1 k-point for the optics, 47 empty bands, spin-polarised): 28 s on 16 vCPUs (AMD EPYC).", "Together these used 48 vCPU-minutes."]}}